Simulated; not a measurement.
{"formula": "MgRhF6", "space_group": "R-3", "property": "infrared spectrum", "method": {"name": "PBEsol+U (U = 3.5 eV on Rh), from the harmonic vibrations at Γ and the Born charges", "program": "dft", "known_error": "In our tests of r²SCAN on 200 measured infrared and Raman lines of 41 crystals, half of the frequencies were within 1.6% and nine in ten within 7%, soft ones worst, but no intensity was compared with a measurement; none of those tests was in PBEsol+U."}, "notes": ["By symmetry, the optical modes are 3Ag + 3Eg, seen in Raman spectra alone; and 4Au + 4Eu, seen in infrared spectra alone.", "The lines are at their harmonic, transverse frequencies. Stability away from Γ wasn't calculated. Only some are described one by one, mostly the strongest. Intensities are areas, averaged over directions and for a mole of the formula as it's written. A relative one has the largest as 100, and is null where symmetry forbids the line. Brackets give the direction of the field that is absorbed. Only the main shares of the kinetic energy are given. A line with no motion named may still stretch bonds.", "The remaining notes are on the crystal's structure and ground state.", "r²SCAN can choose the wrong magnetic order, or give one to a crystal that really has none."], "caution": "The crystal's structure or ground state is in some doubt; see the notes after the results.", "structure": {"cell": {"a": 4.996, "c": 13.551}, "sites": [["Mg", "3a", 0, 0, 0], ["Rh", "3b", 0, 0, 0.5], ["F", "18f", 0.0089, 0.3707, 0.2491]], "relaxed_in": "r²SCAN", "starting_structure": "a calculated one from the Materials Project"}, "values": {"infrared_active_lines": 8, "strongest_line_cm-1": 581, "its_intensity_km_per_mol": 1036, "total_intensity_km_per_mol": 2534, "highest_polar_longitudinal_frequency_cm-1": 670, "lines": [{"frequency_cm-1": 121, "symmetry": "Eg", "relative_intensity": null, "raman_active": true, "kinetic_energy": "F 100%"}, {"frequency_cm-1": 193, "symmetry": "Eu (⊥ c)", "relative_intensity": 7, "raman_active": false, "kinetic_energy": "F 94%"}, {"frequency_cm-1": 240, "symmetry": "Au (∥ c)", "relative_intensity": 12, "raman_active": false, "kinetic_energy": "F 65%, Mg 35%"}, {"frequency_cm-1": 260, "symmetry": "Au (∥ c)", "relative_intensity": 3, "raman_active": false, "kinetic_energy": "F 79%, Rh 21%"}, {"frequency_cm-1": 268, "symmetry": "Eu (⊥ c)", "relative_intensity": 18, "raman_active": false, "kinetic_energy": "F 43%, Mg 40%, Rh 17%"}, {"frequency_cm-1": 372, "symmetry": "Au (∥ c)", "relative_intensity": 19, "raman_active": false, "kinetic_energy": "Mg 55%, F 35%", "motion": "stretches Mg–F"}, {"frequency_cm-1": 378, "symmetry": "Eu (⊥ c)", "relative_intensity": 32, "raman_active": false, "kinetic_energy": "Mg 45%, F 42%", "motion": "stretches Mg–F"}, {"frequency_cm-1": 581, "symmetry": "Eu (⊥ c)", "relative_intensity": 100, "raman_active": false, "kinetic_energy": "F 74%, Rh 26%", "motion": "stretches Rh–F"}, {"frequency_cm-1": 581, "symmetry": "Au (∥ c)", "relative_intensity": 53, "raman_active": false, "kinetic_energy": "F 73%, Rh 27%", "motion": "stretches Rh–F"}, {"frequency_cm-1": 622, "symmetry": "Ag", "relative_intensity": null, "raman_active": true, "kinetic_energy": "F 100%", "motion": "stretches Rh–F"}], "all_absorbing_lines_cm-1": [193, 240, 260, 268, 372, 378, 581, 581], "their_relative_intensities": [7, 12, 3, 18, 19, 32, 100, 53]}, "ground_state": {"method": "r²SCAN", "program": "dft", "energy_above_hull_meV_per_atom": 0, "magnetic_order": "ferromagnetic", "kind_of_order_is_decided_in_this_method": false}, "notes_on_the_results": {"notes": ["Perturbation theory here doesn't take r²SCAN with spin, so the crystal was relaxed again in PBEsol+U, with a U of 3.5 eV on Rh. These results are for that crystal, and the structure that is given is the one from which it began. The new cell is 2.3% larger, and its gap on the k-mesh is 0.99 eV.", "The Born charges, as means over directions and each element's atoms, are 2.57 for Mg, 3.42 for Rh and −1.00 for F.", "The remaining notes are on the crystal's structure and ground state.", "The magnetic order is undecided, since the lowest states are too close to rank with confidence.", "The gap depends on the order: in r²SCAN and on the same k-points, another state, with opposed spins and no net moment, has a gap that is 0.11 eV wider.", "Without a U, the gap in r²SCAN of a compound with moments on an open d shell can be several times too narrow.", "The ground state leaves out spin–orbit coupling, which is strong on Rh, and can change or remove the moments, and with them the order and any gap."]}, "run_times": {"this_property": ["PBEsol+U single point, 5 runs (8 atoms, spin-polarised): from 3 s (4×4×4 k-mesh, light settings) to 13 s (432 k-points) on 4 vCPUs, summing to 28 s.", "PBEsol+U search for the lowest filling of the orbitals, 2 runs (8 atoms, 3×3×3 k-mesh, spin-polarised, light settings): 2 to 9 s each on 4 vCPUs (Intel Xeon).", "PBEsol+U relaxation (8 atoms, 98 k-points, spin-polarised, 6 steps): 15 s on 4 vCPUs (AMD EPYC).", "PBEsol+U single point with band energies (8 atoms, 432 k-points, bands at 247 k-points, spin-polarised): 11 s on 16 vCPUs (Intel Xeon).", "PBEsol+U single point with band energies (8 atoms, 432 k-points, bands at 40 k-points, spin-polarised): 11 s on 4 vCPUs (AMD EPYC).", "PBEsol+U DFPT Γ-point phonons, permittivity and Born charges with their ground state (8 atoms, 6×6×6 k-mesh, 6×6×6 k-mesh for the field's response in a reduced basis, spin-polarised): 1.8 min on 16 vCPUs (AMD EPYC).", "Together these used 36 vCPU-minutes."]}}